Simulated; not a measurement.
{"formula": "Ca2CuO3", "space_group": "Immm", "property": "Raman spectrum", "method": {"name": "harmonic modes at Γ, from force constants by displacements in r²SCAN", "program": "The DFT code, with our own scripts for the modes and their symmetries", "known_error": "In our tests on 11 magnets with a gap, ten of them with a U, half of 62 measured Raman lines were met within 1.2%, and nine in ten within 3.8%."}, "notes": ["The magnetic order has less symmetry than the atoms, and the modes are averaged over its domains, so any splitting that it causes is left out.", "Scattering by magnons is left out.", "The remaining notes are on the crystal's structure and ground state.", "r²SCAN can choose the wrong magnetic order, or give one to a crystal that really has none."], "caution": "The crystal's structure or ground state is in some doubt; see the notes after the results.", "values": {"lines_allowed_by_symmetry": 6, "strongest_line_cm-1": null, "strongest_line_percent_of_area": null, "strongest_line_efficiency_1e-9_per_cm_per_sr": null, "total_efficiency_1e-9_per_cm_per_sr": null, "lines": [{"frequency_cm-1": 166, "symmetry": "B2g", "kinetic_energy_and_motion": "Ca 74%, O 26%"}, {"frequency_cm-1": 193, "symmetry": "B3g", "kinetic_energy_and_motion": "Ca 99%"}, {"frequency_cm-1": 213, "symmetry": "B2g", "kinetic_energy_and_motion": "O 74%, Ca 26%"}, {"frequency_cm-1": 311, "symmetry": "Ag", "kinetic_energy_and_motion": "Ca 99%"}, {"frequency_cm-1": 321, "symmetry": "B3g", "kinetic_energy_and_motion": "O 99%"}, {"frequency_cm-1": 531, "symmetry": "Ag", "kinetic_energy_and_motion": "O 99%; stretches Cu–O"}], "optical_modes_by_where_symmetry_allows_them": {"Raman": "2Ag + 2B2g + 2B3g", "infrared": "3B1u + 3B2u + 3B3u"}}, "structure": {"cell": {"a": 3.248, "b": 3.774, "c": 12.141}, "sites": [["Ca", "4i", 0, 0, 0.3504], ["Cu", "2a", 0, 0, 0], ["O", "2d", 0.5, 0, 0.5], ["O", "4i", 0, 0, 0.1604]], "relaxed_in": "r²SCAN", "starting_structure": "a measured one from the Crystallography Open Database"}, "ground_state": {"method": "r²SCAN", "program": "dft", "energy_above_hull_meV_per_atom": 0, "magnetic_order": "antiferromagnetic"}, "notes_on_the_results": {"notes": ["The lines' areas aren't calculated. The DFT code gives a magnet's only in a GGA, and in PBEsol without a U this one has no gap, or almost none.", "A separate calculation of its harmonic spectrum, by frozen waves, found no imaginary mode at its own wavevectors.", "The remaining notes are on the crystal's structure and ground state.", "Without a U, the gap in r²SCAN of a compound with moments on an open d shell can be several times too narrow."]}, "run_times": {"this_property": ["r²SCAN finite-difference Γ-point phonons with their ground state (12 atoms, 160 k-points, spin-polarised): 7.2 min on 16 vCPUs (AMD EPYC).", "PBEsol single point (12 atoms, 60 k-points, spin-polarised): 7 s on 4 vCPUs (Intel Xeon).", "Together these used 1.9 vCPU-hours."]}}